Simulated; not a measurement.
{"material": "Ag(001) on IrO₂(110) (rutile structure)", "family": "metal films on metallic oxides", "design": {"metal": "Ag(001)", "substrate": "IrO2(110)"}, "interface": "Ag(001) on IrO₂(110) (rutile structure)", "metal_structure": "fcc", "model": "A clean film on a clean face, at 0 K. It is strained to a common cell with at least six of its atoms to a layer, and never to a smaller one or a multiple of that, even where the two lattices match, so it usually meets the face at many different sites. The work of adhesion is the work to part them, or twice the metal's surface energy if that is less. The contact angle follows from it by the Young–Dupré equation.", "method": "r²SCAN+rVV10 with PAW at 450 eV, in the DFT code. The learned potential PET-MAD searched for the face's reconstruction and the film's placing, and DFT relaxed the lowest that it found, with the ceramic's lower half held and the film's outer layers rigid. There is no dipole correction. Each material's crystal and surface energy, and an insulator's band edges, were calculated once beforehand, and aren't among this design's timed runs.", "check_against_measurements": {"summary": "No measurement of wetting was found for these crystals, so the values are unchecked. On insulating oxides and halides, the same method's changes were 0.73 J/m² off, against 0.84 for predicting none.", "properties": {}}, "known_limit": "The work to part is the strained film's, while the metal's surface energy is the unstrained one. The contact angle, the cap on the work of adhesion and any interface energy therefore mix the two, and may be biased where the strain changes the film's area by over 5%, as it does in this cell. The size of that bias wasn't calculated. There is no Hubbard U, and no spin unless the metal is a magnet, so the oxide's metal ions at the cut face may be poorly described.", "work_of_adhesion_J_per_m2": 1.84, "work_to_part_J_per_m2": 1.84, "work_to_part_before_sides_relax_J_per_m2": 2.12, "work_to_part_by_PET_MAD_J_per_m2": 1.28, "given_back_as_sides_relax_J_per_m2": {"film": 0.11, "ceramic": 0.18}, "contact_angle_degrees": 65, "metal_surface_energy_J_per_m2": 1.29, "ceramic_surface_energy_mean_of_both_faces_J_per_m2": 2.08, "first_layer_above_highest_ceramic_atom_angstrom": 1.54, "first_layer_to_nearest_ceramic_atom": {"Ag–O": {"least_angstrom": 2.11, "mean_angstrom": 2.48, "film_atoms": 9, "film_atoms_near_the_least": 6, "near_means_within_angstrom": 0.35}, "Ag–Ir": {"least_angstrom": 2.72, "mean_angstrom": 3.06, "film_atoms": 9, "film_atoms_near_the_least": 4, "near_means_within_angstrom": 0.35}}, "in_the_top_angstrom_of_a_cell_of_the_bare_face": "1 O", "area_angstrom2": 79.9, "film_principal_strains": [0.0348, 0.0336], "angle_as_laid_between_film_shortest_in_plane_bond_and_face_shortest_repeat_degrees": 45.0, "k_mesh": [3, 3, 1], "crystals": ["IrO₂ is indexed in P42/mnm, with a = 4.473 Å, c = 3.159 Å, as DFT relaxed it. It started from the Crystallography Open Database's entry 2101854, which PET-MAD relaxed first."], "structure_relaxed_by_PET_MAD": {"cell_angstrom": [[-6.326, 6.318, 0.0], [-6.326, -6.318, 0.0], [0.0, 0.0, 27.411]], "elements": ["O", "O", "O", "O", "O", "O", "O", "O", "O", "O", "O", "O", "Ir", "Ir", "Ir", "Ir", "Ir", "Ir", "Ir", "Ir", "O", "O", "O", "O", "O", "O", "O", "O", "O", "O", "O", "O", "O", "O", "O", "O", "Ir", "Ir", "Ir", "Ir", "Ir", "Ir", "Ir", "Ir", "O", "O", "O", "O", "O", "O", "O", "O", "O", "O", "O", "O", "O", "O", "O", "O", "Ir", "Ir", "Ir", "Ir", "Ir", "Ir", "Ir", "Ir", "O", "O", "O", "O", "Ag", "Ag", "Ag", "Ag", "Ag", "Ag", "Ag", "Ag", "Ag", "Ag", "Ag", "Ag", "Ag", "Ag", "Ag", "Ag", "Ag", "Ag", "Ag", "Ag", "Ag", "Ag", "Ag", "Ag", "Ag", "Ag", "Ag", "Ag", "Ag", "Ag", "Ag", "Ag", "Ag", "Ag", "Ag", "Ag"], "positions_angstrom": [[-9.486, -3.158, 5.5], [-3.16, 0.001, 5.5], [-9.486, 0.001, 5.5], [-9.486, 3.16, 5.5], [-5.11, 4.739, 6.649], [-5.11, 1.58, 6.649], [-5.11, -4.738, 6.649], [-5.11, -1.579, 6.649], [-7.527, -1.579, 6.635], [-7.527, -4.738, 6.635], [-7.527, 1.58, 6.635], [-7.527, 4.739, 6.635], [-6.318, -3.158, 6.73], [-12.644, 0.001, 6.73], [-6.318, 0.001, 6.73], [-6.318, 3.16, 6.73], [-9.482, -1.579, 6.664], [-3.156, 1.58, 6.664], [-9.482, 1.58, 6.664], [-3.156, -1.579, 6.664], [-9.482, -3.159, 7.898], [-3.156, 0.0, 7.898], [-9.482, 0.0, 7.898], [-9.482, 3.159, 7.898], [-6.364, -3.159, 8.64], [-0.038, -0.0, 8.64], [-6.364, -0.0, 8.64], [-6.364, 3.159, 8.64], [-8.279, -1.58, 9.856], [-1.953, 1.58, 9.856], [-8.279, 1.58, 9.856], [-1.953, -1.58, 9.856], [-10.699, -1.58, 9.856], [-4.373, 1.58, 9.856], [-10.699, 1.58, 9.856], [-4.373, -1.58, 9.856], [-3.163, 3.159, 9.856], [-3.163, 0.0, 9.856], [-9.489, -0.0, 9.856], [-3.163, -3.159, 9.856], [-6.326, -1.58, 9.856], [-6.326, -4.739, 9.856], [-6.326, 1.58, 9.856], [-6.326, 4.739, 9.856], [-6.323, -3.159, 11.079], [-12.656, 0.002, 11.083], [-6.331, -0.001, 11.082], [-6.332, 3.159, 11.096], [-3.141, 3.158, 11.819], [-3.147, 0.0, 11.808], [-9.474, -0.004, 11.809], [-3.15, -3.161, 11.797], [-5.111, 4.748, 13.109], [-5.111, 1.565, 13.108], [-5.123, -4.734, 13.121], [-5.123, -1.588, 13.12], [-7.539, -1.576, 13.186], [-7.539, -4.749, 13.186], [-7.539, 1.576, 13.167], [-7.539, 4.735, 13.165], [-6.336, -3.162, 13.151], [0.004, -0.0, 13.175], [-6.321, -0.006, 13.176], [-6.314, 3.156, 13.128], [-9.494, -1.578, 13.049], [-3.168, 1.575, 13.048], [-9.49, 1.58, 13.025], [-3.164, -1.584, 13.024], [-3.194, 3.157, 14.304], [-3.226, -0.026, 14.282], [-9.553, 0.02, 14.284], [-3.252, -3.161, 14.225], [-11.228, 5.344, 15.759], [-8.768, 7.398, 16.053], [-13.08, 3.142, 15.832], [-8.739, 3.145, 16.152], [-6.829, 5.266, 15.767], [-11.218, 0.944, 15.76], [-13.16, 7.346, 15.773], [-11.26, 9.463, 15.766], [-15.092, 5.203, 16.047], [-13.059, 5.25, 17.897], [-11.014, 7.372, 17.828], [-8.912, 9.461, 17.895], [-11.01, 3.144, 17.821], [-8.926, 5.277, 17.899], [-6.73, 7.352, 17.896], [-8.927, 1.009, 17.897], [-6.722, 3.143, 17.909], [-4.685, 5.23, 17.827], [-10.994, 5.248, 19.873], [-8.886, 7.354, 19.873], [-13.103, 3.142, 19.873], [-8.886, 3.142, 19.873], [-6.777, 5.248, 19.873], [-10.994, 1.036, 19.873], [-13.103, 7.354, 19.873], [-10.994, 9.46, 19.873], [-15.212, 5.248, 19.873], [-13.103, 5.248, 21.911], [-10.994, 7.354, 21.911], [-8.886, 9.46, 21.911], [-10.994, 3.142, 21.911], [-8.886, 5.248, 21.911], [-6.777, 7.354, 21.911], [-8.886, 1.036, 21.911], [-6.777, 3.142, 21.911], [-4.668, 5.248, 21.911]]}, "structure_relaxed_by_DFT": {"cell_angstrom": [[-6.326, 6.318, 0.0], [-6.326, -6.318, 0.0], [0.0, 0.0, 27.411]], "elements": ["O", "O", "O", "O", "O", "O", "O", "O", "O", "O", "O", "O", "Ir", "Ir", "Ir", "Ir", "Ir", "Ir", "Ir", "Ir", "O", "O", "O", "O", "O", "O", "O", "O", "O", "O", "O", "O", "O", "O", "O", "O", "Ir", "Ir", "Ir", "Ir", "Ir", "Ir", "Ir", "Ir", "O", "O", "O", "O", "O", "O", "O", "O", "O", "O", "O", "O", "O", "O", "O", "O", "Ir", "Ir", "Ir", "Ir", "Ir", "Ir", "Ir", "Ir", "O", "O", "O", "O", "Ag", "Ag", "Ag", "Ag", "Ag", "Ag", "Ag", "Ag", "Ag", "Ag", "Ag", "Ag", "Ag", "Ag", "Ag", "Ag", "Ag", "Ag", "Ag", "Ag", "Ag", "Ag", "Ag", "Ag", "Ag", "Ag", "Ag", "Ag", "Ag", "Ag", "Ag", "Ag", "Ag", "Ag", "Ag", "Ag"], "positions_angstrom": [[-9.486, -3.158, 5.5], [-3.16, 0.001, 5.5], [-9.486, 0.001, 5.5], [-9.486, 3.16, 5.5], [-5.11, 4.739, 6.649], [-5.11, 1.58, 6.649], [-5.11, -4.738, 6.649], [-5.11, -1.579, 6.649], [-7.527, -1.579, 6.635], [-7.527, -4.738, 6.635], [-7.527, 1.58, 6.635], [-7.527, 4.739, 6.635], [-6.318, -3.158, 6.73], [-12.644, 0.001, 6.73], [-6.318, 0.001, 6.73], [-6.318, 3.16, 6.73], [-9.482, -1.579, 6.664], [-3.156, 1.58, 6.664], [-9.482, 1.58, 6.664], [-3.156, -1.579, 6.664], [-9.482, -3.159, 7.898], [-3.156, 0.0, 7.898], [-9.482, 0.0, 7.898], [-9.482, 3.159, 7.898], [-6.364, -3.159, 8.64], [-0.038, -0.0, 8.64], [-6.364, -0.0, 8.64], [-6.364, 3.159, 8.64], [-8.279, -1.58, 9.856], [-1.953, 1.58, 9.856], [-8.279, 1.58, 9.856], [-1.953, -1.58, 9.856], [-10.699, -1.58, 9.856], [-4.373, 1.58, 9.856], [-10.699, 1.58, 9.856], [-4.373, -1.58, 9.856], [-3.163, 3.159, 9.856], [-3.163, 0.0, 9.856], [-9.489, 0.0, 9.856], [-3.163, -3.159, 9.856], [-6.326, -1.58, 9.856], [-6.326, -4.739, 9.856], [-6.326, 1.58, 9.856], [-6.326, 4.739, 9.856], [-6.303, -3.159, 11.066], [-12.649, 0.001, 11.078], [-6.322, -0.001, 11.077], [-6.346, 3.159, 11.087], [-3.166, 3.16, 11.811], [-3.177, 0.004, 11.802], [-9.502, -0.002, 11.803], [-3.187, -3.159, 11.792], [-5.155, 4.742, 13.068], [-5.155, 1.578, 13.069], [-5.164, -4.738, 13.082], [-5.164, -1.579, 13.082], [-7.591, -1.575, 13.13], [-7.591, -4.742, 13.13], [-7.598, 1.587, 13.118], [-7.598, 4.734, 13.117], [-6.38, -3.158, 13.103], [-0.049, 0.0, 13.098], [-6.375, 0.002, 13.099], [-6.371, 3.16, 13.088], [-9.541, -1.578, 13.019], [-3.215, 1.58, 13.019], [-9.541, 1.584, 13.0], [-3.215, -1.583, 12.999], [-3.23, 3.16, 14.274], [-3.276, -0.02, 14.246], [-9.597, 0.021, 14.248], [-3.329, -3.158, 14.2], [-11.144, 5.3, 15.739], [-8.688, 7.394, 15.961], [-13.035, 3.143, 15.802], [-8.584, 3.142, 16.018], [-6.765, 5.302, 15.727], [-11.147, 0.983, 15.738], [-13.091, 7.297, 15.732], [-11.272, 9.459, 15.691], [-15.018, 5.207, 15.957], [-13.016, 5.242, 17.806], [-10.953, 7.368, 17.723], [-8.886, 9.461, 17.784], [-10.916, 3.142, 17.705], [-8.884, 5.27, 17.782], [-6.688, 7.36, 17.807], [-8.885, 1.013, 17.781], [-6.67, 3.142, 17.83], [-4.628, 5.233, 17.723], [-10.953, 5.248, 19.722], [-8.844, 7.354, 19.722], [-13.061, 3.142, 19.722], [-8.844, 3.142, 19.722], [-6.735, 5.248, 19.722], [-10.953, 1.036, 19.722], [-13.061, 7.354, 19.722], [-10.953, 9.46, 19.722], [-15.17, 5.248, 19.722], [-13.061, 5.248, 21.76], [-10.953, 7.354, 21.76], [-8.844, 9.46, 21.76], [-10.953, 3.142, 21.76], [-8.844, 5.248, 21.76], [-6.735, 7.354, 21.76], [-8.844, 1.036, 21.76], [-6.735, 3.142, 21.76], [-4.627, 5.248, 21.76]]}, "run_times": ["search of a film's placings with PET-MAD (108 atoms): 65 s on 16 vCPUs (AMD EPYC).", "r²SCAN+rVV10 relaxation of a slab, 5 runs (36 to 108 atoms): 31 to 459 s each on 16 vCPUs (AMD EPYC)."]}